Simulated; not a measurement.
{"material": "P6₃/mmc Mg(0001) on P2₁3 CoSi(111)", "family": "joints between two conductors", "design": {"substrate": "CoSi", "film": "Mg", "fit": 1}, "method": "One abrupt interface between two stoichiometric slabs in vacuum, at 0 K, with the film strained to the substrate. Indices are on the axes of each space group's standard setting. Each crystal was relaxed beforehand in r²SCAN+rVV10 in VASP. The learned potential PET-MAD ranked its faces and endings, and with D3 chose the arrangement, and but for magnetic metals and some other magnets set the film's thinning and inner displacements and each slab's far face, which DFT holds as they are. r²SCAN+rVV10 in our DFT code (PAW, 480 eV, dipole correction) relaxed up to 6 Å on each side of the interface, and the same atoms of each slab alone, for up to three pairs of endings. The values are those of the pair with the highest work of separation less the cost of its two cuts, which is the potential's less what the bare slabs gain in DFT.", "check_against_measurements": {"summary": "The works were compared with published values for 30 pairs. The 6 pairs of solid elements, whose values rest on estimated surface energies, were 0.27 J/m² off (root mean square), but the 24 of a metal on a carbide, nitride or boride, mostly measured as liquid drops and then raised by 28% (the median by which the solid metals' calculated surface energies exceed their liquids' measured surface tensions), were 1.3 J/m² too high on average, and their differences hardly beat predicting none (1.15 against 1.26 J/m²). The work functions of 41 faces, nearly all of elements, were 0.31 eV off, and 0.11 eV too low on average. Works between other compounds, and the distance, are unchecked. About a fifth of the library was added after this comparison: most of its magnets, ordered alloys and semimetals, every crystal of over 24 atoms, and those with Pr, Nd or a noble gas.", "properties": {"work of separation": {"bar": "missed, with an error in a change of 1.18 J/m², against a bar of 0.45 and 1.44 for predicting no change", "least_change_taken_as_resolved": "1.45 J/m²"}, "contact potential": {"bar": "missed, with an error in a change of 0.41 eV, against a bar of 0.30 and 0.82 for predicting no change", "least_change_taken_as_resolved": "0.45 eV"}}}, "warnings": ["Nothing tests how far the two crystals would react in time, or whether this interface could be grown. Other faces, endings or oxygen contents can give very different values."], "substrate": {"formula": "CoSi", "space_group": "P2_13", "lattice_lengths_A": [4.376, 4.376, 4.376], "face": "(111)", "cells_in_the_ending": 1, "outer_planes_before_relaxing": "Si, Co₃ at 0.8 Å, Si₃ at 1.6 Å, CoSi at 2.4 Å", "on_the_relaxed_bare_face": "each element's outermost atom lies at a depth of 0.0 Å for Si and 0.9 Å for Co", "bare_work_function_eV": 5.11}, "film": {"formula": "Mg", "space_group": "P6_3/mmc", "lattice_lengths_A": [3.142, 3.142, 5.236], "face": "(0001)", "cells_in_the_ending": 1, "outer_planes_before_relaxing": "Mg, Mg at 2.6 Å", "note": "The lattice lengths are the unstrained crystal's, and the bare levels the strained film's.", "bare_work_function_eV": 3.88}, "fit": "4 cells of Mg(0001) on 1 of CoSi(111), with [1-210] along [10-1], in 33.2 Å² and 60 atoms; the film is strained by −1.5% and −1.5% in the plane and +0.8% along its normal", "values": {"work_of_separation_J_per_m2": 2.55, "shortest_distance_across_A": 2.52, "contact_potential_eV": -1.24}, "standard_errors": {"work_of_separation_J_per_m2": 0.06, "contact_potential_eV": 0.09, "shortest_distance_across_A": 0.03}, "definitions": {"work_of_separation_J_per_m2": "The energy to part the interface into two relaxed slabs, with the film still strained.", "shortest_distance_across_A": "The shortest distance between an atom of the substrate and one of the film.", "contact_potential_eV": "The film's work function less the substrate's, on the bare faces that join.", "standard_errors": "Rough allowances for tied endings, a field in a slab, charge in r²SCAN's bands or a semimetal's gap on the k-mesh. They aren't statistical, and leave out the method's own error."}, "search": ["the learned potential PET-MAD, with D3's dispersion, relaxed 32 placings of 2 pairs of endings, and has a work of separation of 2.76 J/m² for this one", "CoSi ends, before relaxing and in one cell of its face, in Si, Co₃ at 0.8 Å, Si₃ at 1.6 Å, CoSi at 2.4 Å", "Mg ends, before relaxing and in one cell of its face, in Mg, Mg at 2.6 Å"], "other_endings": ["in the same DFT with CoSi ending in Co₃, Si₃ at 0.8 Å, CoSi at 1.6 Å, Co₃ at 2.5 Å, which ranks 0.01 J/m² behind: contact potential −1.05 eV and work of separation 2.66 J/m², with a bare work function of 4.93 eV for CoSi and Mg–Co nearest across (its joined cell's furthest atom, of Mg, moved 0.55 Å)", "another pair of endings ties with the first, in this ranking or in the potential's alone, so its values could have come first"], "bonding": "shortest distance across 2.52 Å (Mg–Si, the film's atom first); contacts within 1.17 times their covalent radii and 0.7 Å of both atoms' shortest: Mg–Si 9.0 per nm² at 2.52–2.54 Å, Mg–Co 18.1 per nm² at 2.62–2.79 Å", "structure": {"cell_A": [[6.188, 0.0, 0.0], [-3.094, 5.359, 0.0], [0.0, 0.0, 38.4]], "symbols": "Co Si Si Si Co Co Co Si Co Si Si Si Co Co Co Si Co Si Si Si Co Co Co Si Co Si Si Si Co Co Co Si Co Si Si Si Co Co Co Si Mg Mg Mg Mg Mg Mg Mg Mg Mg Mg Mg Mg Mg Mg Mg Mg Mg Mg Mg Mg", "substrate_atoms": 40, "positions_from_the_learned_potential_A": [[3.1, 1.79, 7.19], [-0.62, 5.09, 7.7], [-1.0, 2.28, 7.7], [1.62, 3.35, 7.71], [3.78, 3.97, 8.51], [0.86, 1.29, 8.51], [4.64, 0.1, 8.51], [3.09, 1.79, 9.32], [0.0, 3.57, 9.56], [-0.58, 1.45, 10.23], [2.13, 4.13, 10.23], [-1.55, 5.14, 10.23], [3.74, 0.38, 11.02], [3.99, 3.05, 11.02], [1.55, 1.93, 11.02], [-0.0, 3.57, 11.81], [-3.09, 5.36, 12.07], [2.51, 3.24, 12.76], [2.13, 0.56, 12.76], [4.64, 1.56, 12.76], [0.64, 2.16, 13.52], [0.9, 4.84, 13.52], [-1.55, 3.72, 13.52], [-0.0, 0.0, 14.34], [3.09, 1.79, 14.58], [-0.59, 5.04, 15.28], [-0.98, 2.33, 15.27], [1.56, 3.35, 15.27], [3.74, 3.96, 16.03], [0.89, 1.26, 16.04], [4.65, 0.14, 16.04], [3.1, 1.79, 16.87], [0.0, 3.57, 16.96], [-0.58, 1.44, 17.87], [2.13, 4.13, 17.85], [-1.55, 5.14, 17.86], [3.75, 0.35, 18.53], [4.01, 3.08, 18.53], [1.53, 1.93, 18.54], [0.0, 3.56, 19.14], [1.61, 4.48, 31.21], [4.7, 0.91, 28.57], [1.61, 4.48, 25.96], [4.69, 0.9, 23.36], [1.72, 4.46, 20.77], [0.06, 1.8, 31.21], [0.06, 3.59, 28.57], [0.06, 1.8, 25.96], [0.06, 3.59, 23.37], [0.03, 1.72, 20.86], [-1.49, 4.48, 31.21], [1.61, 0.91, 28.57], [-1.49, 4.48, 25.96], [1.62, 0.91, 23.38], [-1.53, 4.59, 20.83], [3.15, 1.8, 31.21], [3.16, 3.59, 28.57], [3.15, 1.8, 25.96], [3.15, 3.57, 23.35], [3.17, 1.8, 20.66]], "relaxed_positions_A": [[3.1, 1.79, 7.19], [-0.62, 5.09, 7.7], [-1.0, 2.28, 7.7], [1.62, 3.35, 7.71], [3.78, 3.97, 8.51], [0.86, 1.29, 8.51], [4.64, 0.1, 8.51], [3.09, 1.79, 9.32], [0.0, 3.57, 9.56], [-0.58, 1.45, 10.23], [2.13, 4.13, 10.23], [-1.55, 5.14, 10.23], [3.74, 0.38, 11.02], [3.99, 3.05, 11.02], [1.55, 1.93, 11.02], [-0.0, 3.57, 11.81], [-3.09, 5.36, 12.07], [2.51, 3.24, 12.76], [2.13, 0.56, 12.76], [4.64, 1.56, 12.76], [0.64, 2.16, 13.52], [0.9, 4.84, 13.52], [-1.55, 3.72, 13.52], [0.0, 0.0, 14.36], [3.09, 1.79, 14.6], [-0.59, 5.04, 15.28], [-0.98, 2.33, 15.28], [1.56, 3.35, 15.28], [3.73, 3.96, 16.07], [0.9, 1.26, 16.07], [4.65, 0.15, 16.06], [3.1, 1.79, 16.9], [0.0, 3.57, 16.96], [-0.58, 1.47, 17.89], [2.12, 4.11, 17.87], [-1.52, 5.13, 17.88], [3.77, 0.36, 18.59], [3.99, 3.09, 18.59], [1.53, 1.91, 18.6], [0.01, 3.57, 19.15], [1.6, 4.47, 31.28], [4.7, 0.9, 28.65], [1.6, 4.47, 26.03], [4.68, 0.9, 23.41], [1.72, 4.45, 20.8], [0.05, 1.79, 31.28], [0.05, 3.58, 28.65], [0.05, 1.79, 26.03], [0.05, 3.58, 23.42], [-0.01, 1.72, 20.88], [-1.49, 4.47, 31.28], [1.6, 0.9, 28.65], [-1.49, 4.47, 26.03], [1.61, 0.9, 23.43], [-1.54, 4.6, 20.85], [3.15, 1.79, 31.28], [3.15, 3.58, 28.65], [3.15, 1.79, 26.03], [3.15, 3.56, 23.4], [3.15, 1.79, 20.71]], "largest_force_eV_per_A": 0.01}, "run_times": ["structure search with the learned potential PET-MAD and D3 (60 atoms): 114 s on 16 vCPUs (Intel Xeon).", "r²SCAN+rVV10 relaxation of a slab in our DFT code, 5 runs (20 to 60 atoms): 12 to 187 s each on 16 vCPUs (AMD EPYC).", "r²SCAN+rVV10 single point of a slab in our DFT code, 5 runs (20 to 60 atoms): 15 to 83 s each on 16 vCPUs (AMD EPYC, Intel Xeon)."]}